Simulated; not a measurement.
{"step": "Al(Me-amd)I2* → AlI2* + Me-amd*", "abbreviations": {"Me-amd": "N,N'-dimethylacetamidinate, C4H9N2"}, "face": "CoAl(110)", "about": "Part of a network of reactions for the thermal atomic layer deposition of CoAl on itself. The slab was cut from the crystal at rev-vdW-DF2's lattice (a = 2.839 Å), and is 6.2 Å thick, with its lowest 50% of atoms held and Al and Co outermost. It's the face that NiAl and RhAl have lowest in rev-vdW-DF2, and its surface energy is 5% above that of CoAl's own lowest, (210), at the middle of the film's range of chemical potentials. In rev-vdW-DF2's tests of this slab with Cl, CO and an adatom, a finer k-mesh than the energies' moved an energy of adsorption by up to 0.02 eV (0.8%), a wider cell (where the site was the same) by 0.006 eV (0.3%), and more held layers by 0.04 eV (1.9%), where the percentages are of those energies' mean size. The clean slab has no moment in rev-vdW-DF2, but r²SCAN+rVV10 has a magnetic state that is 41 meV an atom lower, which isn't used.", "method": "Plane-wave PAW DFT in our DFT code. rev-vdW-DF2 made the structures and vibrations, from starts that learned potentials proposed, and r²SCAN+rVV10, optB88-vdW and RPBE are single points on those structures. optB88-vdW is close kin to rev-vdW-DF2, so their agreement shows little, and RPBE has no dispersion, so it binds large fragments too weakly. A star marks what is adsorbed. Each fragment is alone in its cell on a clean face, where a film that grows is crowded and rough. Energies are electronic, with no zero-point energy unless they say so. The slab is Al32Co32, with its lowest 32 atoms held, in a cell of 0.91 nm² by 25 Å, with a dipole correction. Its k-mesh is 2×2 shifted for structures and 3×3 shifted for energies, which are extrapolated from a Gaussian smearing of 0.2 eV. Each energy had a search for lower electronic states. rev-vdW-DF2's also tested for a magnet, and the other methods have spin only where it found one. Wavenumbers are with the slab held still, so by the reduced mass the stretch of a bond to one of its atoms is too low, by up to about half where that atom is much the lighter. Reactants and products are each at their lowest found, and apart, from runs that aren't among those timed here. Free molecules and solids were relaxed in rev-vdW-DF2 too, in cells and meshes of their own, and each method has one cutoff for them and the slab. Atoms count as bonded within 1.22 times the sum of their covalent radii plus 0.1 Å, and hollows of different stacking aren't told apart.", "search": "The learned potential PET-MAD began 96 scans, and refined the lowest, which it also tried at 72 other places. Another learned potential climbed from 32 copies of the lowest tops. DFT tried 1 of the lowest paths, and a lower one may exist. Moves between sites and conformers are taken to be faster than the step. One calculator jumped between all these structures, which is the likely cause of any warning on its trajectory's energy. This is a second and harder search, whose top is given in place of the first one's.", "known_errors": ["Against 15 barriers of small molecules on Ru, Rh, Ir and NiAl, derived from measurements (three are those of functionals that match molecular beams, one of them RPBE), the mean absolute error was 0.41 eV (46% of the mean size) in rev-vdW-DF2, 0.50 (55%) in r²SCAN+rVV10, 0.35 (39%) in optB88-vdW and 0.16 (18%) in RPBE. On average rev-vdW-DF2 put the 7 from the gas 0.56 eV (77%) too low, the 5 splittings on the surface 0.29 eV (31%) too low and the 3 recombinations 0.28 eV (22%) too high. In rev-vdW-DF2, 29 differences between them of over 0.2 eV (0.87 on average) were 58% off, and 86% had the right sign. So rev-vdW-DF2 missed our pass mark (0.2 eV and 25%, with differences under 50% off and 85% right in sign). RPBE met it. Trends between faces are barely tested. No measured case had a halogen, a precursor or a large ligand, or was on Mo or a silicide.", "In all 26 whole reactions that were checked against tabulated enthalpies (of metal halides, carbonyls and RuO₄), all four methods put the way from the gaseous precursor to the film too far uphill, by a mean 1.6 to 1.9 eV a molecule (47% to 57% of the mean size). Their spread doesn't show this error, and how it's shared among the steps is unknown.", "A random 162 steps were searched again on PET-MAD alone, about three times as hard and from another seed. In rev-vdW-DF2 its top was over 0.1 eV lower (about 14% of a typical barrier) in 24, and that much higher in 11. Only 10 of the lower ones were converged saddles that lead to the products, and those were at most 0.5 eV lower.", "As a test of the program alone, VASP made r²SCAN+rVV10 single points on the same structures for 1099 steps of smaller fragments without spin. Its barriers differed from our DFT code's by a mean 0.004 eV (0.6% of their mean size), and by at most 0.03."], "outcome": "The top is a saddle that was converged on DFT's forces, with a negative curvature along its mode. DFT relaxations from its two sides gave the structures before and after it. Those could stop at 0.05 eV/Å, so either may be a shelf and no true minimum.", "top_above_the_reactants_eV": {"rev-vdW-DF2": 0.85, "r²SCAN+rVV10": 0.84, "optB88-vdW": 0.8, "RPBE": 1.3, "range": "0.50 eV, 53% of their mean size (0.05 eV without RPBE)"}, "top_above_the_free_molecule_eV": {"rev-vdW-DF2": -2.67, "r²SCAN+rVV10": -3.01, "optB88-vdW": -2.56, "RPBE": -0.44, "range": "2.57 eV, 118% of their mean size (0.45 eV without RPBE)", "signs": "agree"}, "reaction_energy_eV": {"rev-vdW-DF2": 0.54, "r²SCAN+rVV10": 0.46, "optB88-vdW": 0.58, "RPBE": 0.71, "range": "0.25 eV, 44% of their mean size (0.12 eV without RPBE)", "signs": "agree"}, "rates": {"about": "By transition-state theory, at kT/h over the highest in free energy of the top and the two sides, with no tunnelling, diffusion or count of equivalent paths. Where two fragments meet, a constant is per site, and is to be multiplied by both coverages. The adsorbate's atoms vibrate harmonically on a rigid slab, with imaginary modes and those under 50 cm⁻¹ raised to that, which understates the entropy of what is loosely bound.", "°C": [200, 300, 400], "forward": {"rev-vdW-DF2_zero_point_change_to_the_top_eV": 0.01, "rev-vdW-DF2_prefactor_over_the_top_at_300_°C_per_s": "1.4e+10", "log10_rate_constant_per_s": {"rev-vdW-DF2": [1.1, 2.6, 3.7], "r²SCAN+rVV10": [1.1, 2.7, 3.7], "optB88-vdW": [1.5, 3.0, 4.0], "RPBE": [-3.7, -1.3, 0.3], "range": [5.2, 4.3, 3.7], "range_without_RPBE": [0.4, 0.4, 0.3]}}, "backward": {"rev-vdW-DF2_zero_point_change_to_the_top_eV": -0.01, "rev-vdW-DF2_prefactor_over_the_top_at_300_°C_per_s": "1.0e+12", "log10_rate_constant_per_s": {"rev-vdW-DF2": [8.9, 9.4, 9.8], "r²SCAN+rVV10": [8.1, 8.8, 9.2], "optB88-vdW": [9.7, 10.1, 10.4], "RPBE": [5.9, 6.9, 7.7], "range": [3.8, 3.2, 2.7], "range_without_RPBE": [1.6, 1.3, 1.2]}}, "from_the_gas": {"about": "Of an ideal gas that is trapped at every collision, and then either leaves or takes this step, on 15 sites a nm².", "collisions_per_site_and_s_at_10_Pa": [4200.0, 3800.0, 3500.0], "log10_chance_per_collision": {"rev-vdW-DF2": [0.0, 0.0, 0.0], "r²SCAN+rVV10": [0.0, 0.0, 0.0], "optB88-vdW": [0.0, 0.0, 0.0], "RPBE": [-4.1, -4.8, -5.2], "range": [4.1, 4.8, 5.2], "range_without_RPBE": [0.0, 0.0, 0.0]}}}, "in_rev-vdW-DF2": {"apart": {"Al(Me-amd)I2*": "Al to 2 Al and 2 Co; I to 2 Al and 2 Co (×2)", "AlI2*": "Al to 2 Al and 2 Co; I to 2 Al and 2 Co", "Me-amd*": "N to 1 Co (×2)"}, "along_the_path": {"before": {"eV_against_the_top_on_the_structures_mesh": -0.23, "parting_Al1–N6_Å": 2.01, "bonded": "Al to 2 Al and 2 Co; N to 1 Al; N to 1 Co; I to 2 Al and 2 Co"}, "top": {"eV_against_the_top_on_the_structures_mesh": 0.0, "parting_Al1–N6_Å": 2.66, "bonded": "Al to 2 Al and 2 Co; N to 1 Al; N to 1 Co; I to 2 Al and 2 Co"}, "after": {"eV_against_the_top_on_the_structures_mesh": -0.46, "parting_Al1–N6_Å": 4.07, "bonded": "Al to 2 Al and 2 Co; N to 1 Co (×2); I to 2 Al and 2 Co"}}, "at_the_top": {"bonds_to_the_slab_Å": {"Al1–Co(s)": [2.26, 2.47], "Al1–Al(s)": [2.71, 2.78], "N6–Al(s)": [2.06], "N12–Co(s)": [1.98], "I18–Co(s)": [2.59, 2.67], "I18–Al(s)": [3.0, 3.13]}, "own_bonds_Å": {"C2–N6": 1.48, "N6–C7": 1.36, "C7–C8": 1.51, "C7–N12": 1.32, "N12–C13": 1.47, "Al1–I17": 2.54}, "bader_charge_e": -0.32, "bader_charges_e": {"Al1": 1.5, "C2": 0.29, "N6": -1.33, "C7": 0.98, "C8": 0.01, "N12": -1.12, "C13": 0.29, "I17": -0.71, "I18": -0.38}, "work_function_eV": {"clean": 5.0, "with_it": 4.09}, "d_band_centre_of_the_bonded_atoms_when_clean_eV": -0.72, "largest_move_of_a_slab_atom_Å": 0.19, "wavenumbers_cm-1": "78i 33 35 40 75 81 97 105 115 120 140 159 184 196 217 243 254 273 322 397 421 460 522 550 611 796 939 1000 1014 1063 1084 1086 1104 1124 1317 1351 1360 1400 1401 1407 1421 1429 1447 1459 1497 2803 2910 2916 2946 2969 2985 2993 3000 3087", "structure_Å": "Al1 0.00 0.00 1.77; C2 2.89 -0.39 2.84; H3 3.98 -0.57 2.90; H4 2.75 0.58 2.34; H5 2.48 -0.28 3.85; N6 2.22 -1.44 2.06; C7 2.17 -2.67 2.66; C8 2.39 -2.77 4.14; H9 1.63 -2.19 4.69; H10 3.37 -2.34 4.39; H11 2.38 -3.80 4.51; N12 1.98 -3.75 1.90; C13 1.64 -5.00 2.59; H14 1.06 -5.64 1.89; H15 2.55 -5.57 2.87; H16 1.01 -4.84 3.48; I17 -0.53 0.47 4.21; I18 -1.76 -2.76 2.14; Al(s) 1.60 -1.40 0.10; Al(s) -1.84 0.93 -0.09; Co(s) -0.95 -1.42 -0.01; Co(s) 0.66 0.90 -0.19; Co(s) 2.30 -3.80 -0.05; Al(s) -3.46 -1.34 -0.06; Al(s) -0.12 -3.77 -0.15; Co(s) -2.59 -3.68 -0.13"}}, "notes": ["No barrier was sought between the gas and its adsorbed state."], "doubts": ["Some of these results are doubtful; see the notes after them."], "notes_on_the_results": {"doubts": ["AlI2* is 0.52 eV higher in rev-vdW-DF2 in the lowest pose found with no bond past the usual limit."]}, "run_times": ["a search for a fragment's poses with the learned potential PET-MAD (82 atoms): 3,389 s on 16 vCPUs (AMD EPYC 9755).", "a search for a step's saddles with the learned potential PET-MAD (82 atoms): 3,854 s on 16 vCPUs (AMD EPYC 9755).", "rev-vdW-DF2 search for a saddle and its ends in our DFT code, with the learned potential PET-MAD choosing the steps (82 atoms): 671 s on 16 vCPUs (AMD EPYC 9755).", "rev-vdW-DF2 relaxation of a slab in our DFT code (64 atoms): 17 s on 16 vCPUs (AMD EPYC).", "rev-vdW-DF2 single point on a slab in our DFT code, with a search for lower electronic states, 3 runs (64 to 82 atoms): 11 to 944 s each on 16 vCPUs (AMD EPYC, AMD EPYC 9755).", "r²SCAN+rVV10 single point on a slab in our DFT code, with a search for lower electronic states, 2 runs (64 to 82 atoms): 66 to 204 s each on 16 vCPUs (AMD EPYC, AMD EPYC 9755).", "optB88-vdW single point on a slab in our DFT code, with a search for lower electronic states, 2 runs (64 to 82 atoms): 23 to 50 s each on 16 vCPUs (AMD EPYC, Intel Xeon 6975P-C).", "RPBE single point on a slab in our DFT code, with a search for lower electronic states, 2 runs (64 to 82 atoms): 18 to 43 s each on 16 vCPUs (AMD EPYC, AMD EPYC 9755).", "searches for saddles and their ends with a learned potential, and not DFT (82 atoms): 34 s on one shared H100.", "rev-vdW-DF2 force constants of an adsorbate by finite differences in our DFT code, 3 runs (82 atoms): 696 to 766 s each on 16 vCPUs (AMD EPYC 9755)."]}